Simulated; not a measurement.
{"material": "Ta₂Co on 4H-SiC(0001)", "family": "contacts to silicon carbide", "design": {"semiconductor": "4H-SiC", "face": "(0001)", "contact": "Ta2Co"}, "name": "Ta₂Co on 4H-SiC(0001)", "semiconductor": "4H-SiC", "semiconductor_face": "(0001)", "contact": "Ta2Co", "contact_structure": "relaxed from COD 1524529", "contact_space_group": "I4/mcm", "spin": "none, so any magnetic order is left out", "terminating_element": null, "segregated_element": null, "method": "Periodic cells of alternating semiconductor and contact, each with two interfaces and its own orientation of the contact, which takes the strain. The learned potential PET-MAD chose each cell's endings and arrangement. Our DFT code then relaxed all but the semiconductor's middle in r²SCAN (PAW, 480 eV). A barrier joins r²SCAN's Fermi level to the bulk's HSE06 band edges through the electrostatic potential in that middle, with spin–orbit coupling in the valence edge. It is the named face's, and the interface energy is the mean of that face's and the opposite one's. The interface energy is against the bulk semiconductor and the strained contact, whose strain energy is the learned potential's, at the chemical potentials given, which are in the middle of any range that is left free, and against the pure element for any added atoms. That with no reservoir has each cell at the potentials that favour it least, of those that the two crystals allow. A relaxation has settled once its forces are under 0.12 eV/Å and the next step promises under 0.03 eV, or once they are under 0.35 eV/Å and two steps have gained under 0.03 eV.", "check_against_measurements": {"summary": "This method failed its comparison with measurements on such contacts. Against 8 published barriers of cleanly laid or reacted contacts on bare 6H-SiC, it was 0.39 eV off (root mean square), and 0.18 eV too high on average. Seven more, on oxygen-covered 3C-SiC, were 0.71 eV too low. Over all 15, the difference between two contacts was 0.51 eV off, which is worse than the 0.41 eV of predicting none, and had the right sign in only 12 of 23 pairs that differ by 0.2 eV or more. Most compounds, and interface energies, are unchecked. The calculated gaps are 0.11 to 0.14 eV under the measured ones in Hara's thesis (Kyoto University). So these values are this method's, and aren't known to be a real contact's.", "properties": {}}, "notes": ["with one cell, the barrier is that of the arrangement found, and another search could give a different one", "on this polar face the barrier is rough, as the potential's slope in the semiconductor's middle is followed in a straight line to the face", "every interface is clean and at 0 K; the search lets the outer 3 to 4 Å of each crystal mix, which for a reactive metal can take up most or all of the contact, as that may be only 11 Å thick", "the search is short and can miss the lowest arrangement, and the barriers have no image lowering or band bending", "the k-mesh is shifted to leave out the zone's centre, so states at a band's very edge aren't sampled; a negative barrier means that the Fermi level lies in the band, and its size is rough", "VASP supplied the band edges' small steps from the k-mesh to the true extrema, and the spin–orbit shift", "the search could add or remove outer atoms, so the element that meets the contact needn't be the one that usually ends this face"], "electron_barrier_eV": 1.82, "hole_barrier_eV": 1.32, "hse06_band_gap_eV": 3.14, "interface_energy_J_per_m2": 2.07, "interface_energy_with_no_reservoir_J_per_m2": 2.69, "values_are": "means over the cells", "cells_without_a_result": 0, "barrier_standard_error_eV": 0.27, "barrier_standard_error_is": "from the 0.27 eV by which such a contact's cells usually scatter", "chemical_potentials_against_the_elements_eV": {"Si": -0.36, "C": -0.36, "Ta": -0.14, "Co": -0.28}, "cells": [{"contact_face": "(110)", "contact_strains_percent": [-5.4, -5.4], "area_angstrom2": 57.4, "formula": "C56Co26Si63Ta38", "electron_barrier_eV": 1.82, "hole_barrier_eV": 1.32, "interface_energy_J_per_m2": 2.07, "rough_electron_barrier_at_the_opposite_face_eV": 1.0, "k_mesh": [4, 4, 1], "largest_force_eV_per_angstrom": 0.049, "relaxation_settled": true, "thickest_mixed_layer_angstrom": 0.5, "contact_atoms": 64, "contact_atoms_over_3.6_angstrom_from_the_semiconductors": 40, "structure_from_the_learned_potential": {"lattice_angstrom": [[-1.538, 7.991, 0.0], [-6.152, -5.327, 0.0], [-0.774, -0.269, 37.844]], "species": ["Ta", "Ta", "Ta", "Ta", "Ta", "Ta", "Ta", "Ta", "Ta", "Si", "Co", "Co", "Co", "Co", "Co", "Co", "Co", "Si", "Si", "Si", "Si", "Si", "Si", "Si", "C", "C", "C", "C", "C", "C", "C", "Si", "Si", "Si", "Si", "Si", "Si", "Si", "C", "C", "C", "C", "C", "C", "C", "Si", "Si", "Si", "Si", "Si", "Si", "Si", "C", "C", "C", "C", "C", "C", "C", "Si", "Si", "Si", "Si", "Si", "Si", "Si", "C", "C", "C", "C", "C", "C", "C", "Si", "Si", "Si", "Si", "Si", "Si", "Si", "C", "C", "C", "C", "C", "C", "C", "Si", "Si", "Si", "Si", "Si", "Si", "Si", "C", "C", "C", "C", "C", "C", "C", "Si", "Si", "Si", "Si", "Si", "Si", "Si", "C", "C", "C", "C", "C", "C", "C", "Si", "Si", "Si", "Si", "Si", "Si", "Si", "C", "C", "C", "C", "C", "C", "C", "Si", "Si", "Si", "Si", "Si", "Si", "Ta", "Ta", "Co", "Co", "Co", "Co", "Co", "Co", "Co", "Ta", "Ta", "Ta", "Ta", "Ta", "Ta", "Ta", "Ta", "Ta", "Ta", "Ta", "Ta", "Co", "Co", "Co", "Co", "Co", "Co", "Ta", "Ta", "Ta", "Ta", "Ta", "Ta", "Ta", "Ta", "Ta", "Ta", "Ta", "Ta", "Co", "Co", "Co", "Co", "Co", "Co", "Ta", "Ta", "Ta"], "cartesian_positions_angstrom": [[-5.682, 3.334, -13.89], [-5.186, 0.683, -13.832], [-3.682, 5.167, -13.809], [-2.609, -0.176, -13.698], [-1.075, 4.257, -13.682], [-0.534, 1.587, -13.646], [-2.998, 2.569, -12.448], [-4.714, -2.001, -12.295], [-1.765, 6.818, -12.277], [-5.374, 2.044, -11.652], [-3.849, 0.522, -11.34], [-1.502, 0.667, -11.216], [-2.657, -1.541, -11.205], [-5.138, -4.282, -11.208], [-2.648, 4.584, -11.187], [-0.76, 2.95, -11.16], [-6.233, -0.032, -11.162], [-4.728, 4.529, -10.079], [-2.84, 1.94, -9.87], [-4.545, -0.895, -9.82], [-6.661, 1.773, -9.717], [-1.318, -0.967, -9.638], [-6.362, -3.725, -9.575], [-1.282, 4.421, -9.576], [-4.634, 4.44, -8.025], [-3.055, 1.811, -7.952], [-4.61, -0.906, -7.918], [-6.167, 1.778, -7.884], [-1.547, -0.907, -7.789], [-6.17, -3.572, -7.772], [-1.505, 4.45, -7.772], [-4.606, 0.899, -7.325], [-3.103, 3.572, -7.294], [-3.088, -1.811, -7.274], [-6.126, 3.55, -7.264], [-1.571, 0.879, -7.195], [-6.126, -1.783, -7.189], [-1.531, 6.228, -7.166], [-1.552, 0.89, -5.327], [-3.087, 3.557, -5.382], [-6.141, -1.776, -5.325], [-1.532, 6.22, -5.309], [-3.082, -1.79, -5.369], [-4.608, 0.888, -5.4], [-6.14, 3.549, -5.366], [-6.145, -3.559, -4.715], [-1.543, 4.435, -4.715], [-4.604, -0.884, -4.724], [-6.138, 1.777, -4.721], [-1.549, -0.893, -4.712], [-3.087, 1.783, -4.726], [-4.616, 4.438, -4.721], [-6.152, -3.552, -2.836], [-1.538, 4.44, -2.836], [-4.614, -0.888, -2.836], [-6.152, 1.776, -2.836], [-1.538, -0.888, -2.836], [-3.076, 1.776, -2.836], [-4.614, 4.44, -2.836], [-4.614, -2.664, -2.205], [-6.152, 0.0, -2.205], [-3.076, 0.0, -2.205], [-4.614, 2.664, -2.205], [0.0, 0.0, -2.205], [-1.538, 2.664, -2.205], [-3.076, 5.327, -2.205], [-4.614, -2.664, -0.312], [-6.152, 0.0, -0.312], [-3.076, 0.0, -0.312], [-4.614, 2.664, -0.312], [0.0, 0.0, -0.312], [-1.538, 2.664, -0.312], [-3.076, 5.327, -0.312], [-6.152, -3.552, 0.312], [-1.538, 4.44, 0.312], [-4.614, -0.888, 0.312], [-6.152, 1.776, 0.312], [-1.538, -0.888, 0.312], [-3.076, 1.776, 0.312], [-4.614, 4.44, 0.312], [-6.152, -3.552, 2.199], [-1.538, 4.44, 2.199], [-4.614, -0.888, 2.199], [-6.152, 1.776, 2.199], [-1.538, -0.888, 2.199], [-3.076, 1.776, 2.199], [-4.614, 4.44, 2.199], [-1.538, 0.888, 2.83], [-3.076, 3.552, 2.83], [-6.152, -1.776, 2.83], [-1.538, 6.215, 2.83], [-3.076, -1.776, 2.83], [-4.614, 0.888, 2.83], [-6.152, 3.552, 2.83], [-1.536, 0.89, 4.727], [-3.076, 3.555, 4.725], [-6.156, -1.777, 4.727], [-1.533, 6.211, 4.722], [-3.074, -1.778, 4.719], [-4.608, 0.893, 4.721], [-6.155, 3.558, 4.726], [-6.156, -3.549, 5.368], [-1.54, 4.436, 5.364], [-4.614, -0.888, 5.337], [-6.149, 1.78, 5.339], [-1.532, -0.892, 5.34], [-3.07, 1.784, 5.356], [-4.614, 4.44, 5.356], [-4.614, -0.886, 7.207], [-6.148, 1.783, 7.21], [-1.529, -0.894, 7.217], [-4.618, 4.437, 7.245], [-3.067, 1.791, 7.25], [-1.542, 4.438, 7.265], [-6.158, -3.552, 7.274], [-3.071, -0.004, 7.82], [-6.139, 0.021, 7.855], [-4.608, -2.649, 7.874], [-7.68, 2.639, 7.88], [-4.628, 2.656, 7.886], [-3.089, 5.336, 7.883], [-1.537, 2.67, 7.931], [-3.091, -0.017, 9.669], [-6.124, 0.028, 9.691], [-4.62, 2.66, 9.755], [-1.556, 7.948, 9.747], [-4.586, -2.635, 9.76], [-3.113, 5.37, 9.791], [-1.532, 2.684, 9.891], [-1.519, 4.615, 10.381], [-3.176, 1.676, 10.396], [-6.028, -3.63, 10.388], [-4.617, -0.847, 10.418], [-4.62, 4.424, 10.458], [-1.592, -0.827, 10.459], [-6.151, 1.791, 10.999], [-1.568, 2.658, 12.163], [-2.421, 0.399, 12.468], [-5.465, 3.902, 12.568], [-6.952, -0.324, 12.564], [-3.186, 4.427, 12.618], [-6.126, -4.446, 12.605], [-3.153, -1.8, 12.608], [-4.729, -0.009, 12.605], [-2.29, 6.678, 13.423], [-4.086, 2.183, 13.455], [-5.359, -2.216, 13.58], [-1.367, 1.341, 14.899], [-1.846, 3.953, 14.909], [-3.374, -0.464, 14.924], [-4.407, 4.88, 14.918], [-6.486, 3.074, 15.028], [-5.959, 0.445, 15.024], [-2.382, 6.641, 16.317], [-5.438, -2.233, 16.383], [-3.898, 2.209, 16.328], [-6.228, -4.453, 17.228], [-4.667, -0.012, 17.238], [-3.137, 4.425, 17.213], [-2.368, 0.433, 17.215], [-6.993, -0.462, 17.23], [-5.437, 3.984, 17.238], [-1.61, 2.649, 18.081], [-6.218, 1.761, 18.077], [-3.123, -1.787, 18.084], [-1.084, -0.042, 19.512], [-5.697, -0.926, 19.509], [-4.154, 3.509, 19.516], [-3.651, 0.898, 19.516], [-2.12, 5.337, 19.515], [-5.194, -3.545, 19.511], [-3.14, -1.785, 20.951], [-1.582, 2.652, 20.934], [-6.228, 1.751, 20.938], [-2.358, 0.43, 21.827], [-6.993, -0.472, 21.812], [-5.448, 3.994, 21.777], [-4.669, -0.026, 21.805], [-3.13, 4.434, 21.813], [-6.228, -4.45, 21.808], [-3.877, 2.206, 22.617], [-2.386, 6.644, 22.715], [-5.46, -2.235, 22.701]]}, "structure_relaxed_in_r2scan": {"lattice_angstrom": [[-1.538, 7.991, 0.0], [-6.152, -5.327, 0.0], [-0.715, -0.282, 37.826]], "species": ["Ta", "Ta", "Ta", "Ta", "Ta", "Ta", "Ta", "Ta", "Ta", "Si", "Co", "Co", "Co", "Co", "Co", "Co", "Co", "Si", "Si", "Si", "Si", "Si", "Si", "Si", "C", "C", "C", "C", "C", "C", "C", "Si", "Si", "Si", "Si", "Si", "Si", "Si", "C", "C", "C", "C", "C", "C", "C", "Si", "Si", "Si", "Si", "Si", "Si", "Si", "C", "C", "C", "C", "C", "C", "C", "Si", "Si", "Si", "Si", "Si", "Si", "Si", "C", "C", "C", "C", "C", "C", "C", "Si", "Si", "Si", "Si", "Si", "Si", "Si", "C", "C", "C", "C", "C", "C", "C", "Si", "Si", "Si", "Si", "Si", "Si", "Si", "C", "C", "C", "C", "C", "C", "C", "Si", "Si", "Si", "Si", "Si", "Si", "Si", "C", "C", "C", "C", "C", "C", "C", "Si", "Si", "Si", "Si", "Si", "Si", "Si", "C", "C", "C", "C", "C", "C", "C", "Si", "Si", "Si", "Si", "Si", "Si", "Ta", "Ta", "Co", "Co", "Co", "Co", "Co", "Co", "Co", "Ta", "Ta", "Ta", "Ta", "Ta", "Ta", "Ta", "Ta", "Ta", "Ta", "Ta", "Ta", "Co", "Co", "Co", "Co", "Co", "Co", "Ta", "Ta", "Ta", "Ta", "Ta", "Ta", "Ta", "Ta", "Ta", "Ta", "Ta", "Ta", "Co", "Co", "Co", "Co", "Co", "Co", "Ta", "Ta", "Ta"], "cartesian_positions_angstrom": [[-5.742, 3.356, -13.933], [-5.219, 0.689, -13.857], [-3.723, 5.196, -13.812], [-2.638, -0.138, -13.656], [-1.114, 4.266, -13.646], [-0.574, 1.612, -13.598], [-3.051, 2.634, -12.378], [-4.747, -1.972, -12.287], [-1.793, 6.858, -12.309], [-5.439, 2.044, -11.69], [-3.885, 0.537, -11.388], [-1.497, 0.689, -11.237], [-2.682, -1.527, -11.212], [-5.144, -4.267, -11.195], [-2.604, 4.702, -11.276], [-0.821, 2.971, -11.197], [-6.23, -0.04, -11.177], [-4.695, 4.539, -10.117], [-2.855, 1.73, -9.808], [-4.5, -0.82, -9.814], [-6.659, 1.758, -9.707], [-1.313, -0.966, -9.644], [-6.373, -3.661, -9.59], [-1.313, 4.43, -9.608], [-4.624, 4.442, -8.021], [-3.053, 1.786, -7.919], [-4.603, -0.897, -7.921], [-6.164, 1.779, -7.875], [-1.539, -0.901, -7.788], [-6.17, -3.568, -7.778], [-1.509, 4.448, -7.793], [-4.61, 0.895, -7.301], [-3.102, 3.567, -7.298], [-3.081, -1.808, -7.277], [-6.12, 3.555, -7.273], [-1.558, 0.875, -7.185], [-6.128, -1.779, -7.205], [-1.529, 6.228, -7.173], [-1.547, 0.886, -5.318], [-3.083, 3.554, -5.379], [-6.14, -1.777, -5.332], [-1.532, 6.216, -5.31], [-3.082, -1.789, -5.365], [-4.608, 0.885, -5.384], [-6.139, 3.549, -5.364], [-6.142, -3.558, -4.719], [-1.54, 4.434, -4.72], [-4.605, -0.888, -4.724], [-6.14, 1.776, -4.723], [-1.547, -0.896, -4.714], [-3.084, 1.781, -4.725], [-4.614, 4.436, -4.725], [-6.152, -3.552, -2.836], [-1.538, 4.44, -2.836], [-4.614, -0.888, -2.836], [-6.152, 1.776, -2.836], [-1.538, -0.888, -2.836], [-3.076, 1.776, -2.836], [-4.614, 4.44, -2.836], [-4.614, -2.664, -2.205], [-6.152, 0.0, -2.205], [-3.076, 0.0, -2.205], [-4.614, 2.664, -2.205], [0.0, 0.0, -2.205], [-1.538, 2.664, -2.205], [-3.076, 5.327, -2.205], [-4.614, -2.664, -0.312], [-6.152, 0.0, -0.312], [-3.076, 0.0, -0.312], [-4.614, 2.664, -0.312], [0.0, 0.0, -0.312], [-1.538, 2.664, -0.312], [-3.076, 5.327, -0.312], [-6.152, -3.552, 0.312], [-1.538, 4.44, 0.312], [-4.614, -0.888, 0.312], [-6.152, 1.776, 0.312], [-1.538, -0.888, 0.312], [-3.076, 1.776, 0.312], [-4.614, 4.44, 0.312], [-6.152, -3.552, 2.199], [-1.538, 4.44, 2.199], [-4.614, -0.888, 2.199], [-6.152, 1.776, 2.199], [-1.538, -0.888, 2.199], [-3.076, 1.776, 2.199], [-4.614, 4.44, 2.199], [-1.538, 0.888, 2.83], [-3.076, 3.552, 2.83], [-6.152, -1.776, 2.83], [-1.538, 6.215, 2.83], [-3.076, -1.776, 2.83], [-4.614, 0.888, 2.83], [-6.152, 3.552, 2.83], [-1.543, 0.887, 4.726], [-3.084, 3.551, 4.723], [-6.163, -1.778, 4.725], [-1.542, 6.208, 4.721], [-3.082, -1.78, 4.717], [-4.614, 0.89, 4.72], [-6.162, 3.555, 4.723], [-6.164, -3.551, 5.366], [-1.549, 4.433, 5.362], [-4.622, -0.89, 5.339], [-6.156, 1.777, 5.339], [-1.542, -0.894, 5.342], [-3.078, 1.78, 5.358], [-4.622, 4.436, 5.352], [-4.628, -0.888, 7.211], [-6.161, 1.777, 7.207], [-1.549, -0.895, 7.218], [-4.63, 4.432, 7.24], [-3.083, 1.783, 7.256], [-1.557, 4.433, 7.264], [-6.17, -3.555, 7.274], [-3.088, -0.006, 7.835], [-6.158, 0.017, 7.852], [-4.618, -2.653, 7.868], [-7.694, 2.632, 7.868], [-4.644, 2.652, 7.884], [-3.104, 5.334, 7.873], [-1.553, 2.662, 7.93], [-3.125, -0.019, 9.692], [-6.154, 0.016, 9.701], [-4.629, 2.67, 9.764], [-1.584, 7.947, 9.735], [-4.6, -2.651, 9.755], [-3.118, 5.376, 9.778], [-1.551, 2.672, 9.907], [-1.545, 4.602, 10.389], [-3.222, 1.673, 10.451], [-6.03, -3.643, 10.399], [-4.656, -0.862, 10.425], [-4.616, 4.427, 10.45], [-1.611, -0.828, 10.475], [-6.188, 1.799, 11.009], [-1.546, 2.645, 12.16], [-2.361, 0.396, 12.534], [-5.406, 3.956, 12.594], [-6.895, -0.334, 12.526], [-3.131, 4.432, 12.63], [-6.065, -4.451, 12.589], [-3.089, -1.81, 12.579], [-4.674, -0.033, 12.603], [-2.231, 6.712, 13.419], [-4.049, 2.177, 13.446], [-5.324, -2.183, 13.556], [-1.333, 1.365, 14.874], [-1.811, 3.963, 14.872], [-3.335, -0.463, 14.92], [-4.378, 4.885, 14.882], [-6.443, 3.078, 15.02], [-5.912, 0.454, 15.017], [-2.339, 6.65, 16.307], [-5.412, -2.228, 16.389], [-3.874, 2.221, 16.328], [-6.202, -4.447, 17.214], [-4.638, -0.007, 17.238], [-3.105, 4.433, 17.196], [-2.343, 0.443, 17.192], [-6.961, -0.461, 17.212], [-5.41, 3.994, 17.226], [-1.585, 2.654, 18.052], [-6.187, 1.768, 18.046], [-3.09, -1.774, 18.051], [-1.06, -0.04, 19.492], [-5.677, -0.928, 19.499], [-4.117, 3.524, 19.487], [-3.626, 0.915, 19.493], [-2.098, 5.354, 19.486], [-5.174, -3.541, 19.486], [-3.108, -1.76, 20.929], [-1.582, 2.655, 20.932], [-6.198, 1.752, 20.921], [-2.345, 0.447, 21.827], [-6.964, -0.478, 21.773], [-5.428, 4.007, 21.729], [-4.642, -0.014, 21.768], [-3.115, 4.454, 21.785], [-6.208, -4.447, 21.748], [-3.868, 2.229, 22.62], [-2.367, 6.648, 22.678], [-5.43, -2.228, 22.651]]}}], "notes_on_the_results": {"notes": ["the search could add or remove atoms at the chemical potentials given, as if from a reservoir, and the interface energy includes what that gained; had the two crystals been their only source, with pure elements left over, the same cells would give 2.69 J/m², or less if those elements reacted in turn"]}, "run_times": ["structure search with the learned potential PET-MAD (183 atoms): 1,132 s on 16 vCPUs (AMD EPYC).", "r²SCAN relaxation in our DFT code (183 atoms): 219 s on 16 vCPUs (AMD EPYC).", "r²SCAN single point in our DFT code (183 atoms): 1,415 s on 16 vCPUs (AMD EPYC)."]}